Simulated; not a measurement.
{"formula": "Mn2Fe7", "space_group": "P-3m1", "property": "magnetocrystalline anisotropy and orbital moments", "method": {"name": "r²SCAN with spin–orbit coupling, in the projected form, by second variation, summed by tetrahedra", "program": "dft", "known_error": "On 20 ferromagnetic metals in our tests, given their measured structures and orders, it had the measured easy direction for 16 and the anisotropy constant within a factor of two for 10, but another order can reverse its sign. r²SCAN has no unique form for spins that can tilt. On 60 random magnets with small cells, in the DFT code but with smearing, older PAW data and coarser k-meshes, the spin–orbit part in its multicollinear form, which we trust less, differed from the projected form's by a median of 21%, and had the other sign for 6. In the projected form, second variation came within 10% of self-consistent runs for 56 of the 58 of those that had both."}, "notes": ["These values belong to the calculated collinear order, which may well not be the real one, and another order would have others.", "The anisotropy is for 0 K, and includes the dipolar energy. We haven't tested the orbital moments against measurements.", "An element's sites are numbered as they come in the structure.", "The remaining notes are on the crystal's structure and ground state.", "r²SCAN puts the magnetic metals Cr, Fe and Co too low in energy beside many of their compounds, so one that has been made can seem unstable, most of all where that element is among its competing phases.", "r²SCAN can give a metal moments that are too large, or that the real one lacks, and can choose the wrong order."], "structure": {"cell": {"a": 4.139, "c": 7.588}, "sites": [["Mn", "2d", "1/3", "2/3", 0.2283], ["Fe", "1a", 0, 0, 0], ["Fe", "2c", 0, 0, 0.3386], ["Fe", "2d", "1/3", "2/3", 0.5652], ["Fe", "2d", "1/3", "2/3", 0.8929]], "relaxed_in": "r²SCAN", "starting_structure": "a calculated one from the Open Quantum Materials Database"}, "values": {"anisotropy_constant_MJ_per_m3": -0.1, "anisotropy_energy_meV_per_magnetic_atom": -0.008, "easy_plane_at_right_angles_to": "c", "direction_is_clear_of_the_k_point_error": true, "field_that_turns_it_out_of_the_plane_T": 0.095, "spin_magnetisation_T": 2.7, "orbital_moments_μB": {"spins along c": {"Mn": -0.003, "Fe1": 0.045, "Fe2": 0.047, "Fe3": 0.048, "Fe4": 0.049}, "spins along a": {"Mn": -0.002, "Fe1": 0.045, "Fe2": 0.047, "Fe3": 0.046, "Fe4": 0.047}}}, "ground_state": {"method": "r²SCAN", "program": "dft", "energy_above_hull_meV_per_atom": 104, "magnetic_order": "ferromagnetic"}, "notes_on_the_results": {"notes": ["Spin–orbit coupling is added to the collinear state by second variation. In r²SCAN the spin moments within atomic spheres are Mn 3.51, Fe1 2.80, Fe2 2.87, Fe3 2.87, Fe4 2.95 μB. The magnetic atoms are taken to be those of Mn, Fe1, Fe2, Fe3 and Fe4.", "The spins lie in the plane at right angles to c. Along c they cost 0.0080 meV per magnetic atom more, so K = −0.102 MJ/m³, to within about 0.031 from the k-points and how they are summed.", "In meV per magnetic atom, the energy along a less that along c is made of −0.0052 from spin–orbit coupling in second variation with smearing, −0.0028 from removing the smearing and +0.0001 from the dipolar fields between the atoms (without a sample's shape). Half the change in each element's spin–orbit energy is Mn −0.0030, Fe −0.0017. That splits what two elements cause together equally between them, and would add up to the first part if second order were exact. The shares leave out what removing the smearing adds, so they are at best a rough guide to which element causes the anisotropy.", "Orbital moments are means over a site's atoms, projected on orthogonalised (Löwdin) atomic orbitals, in second variation, and positive where parallel to the atom's spin.", "As a magnet it has no easy axis, and so no magnetic hardness.", "The dipolar part is summed over the spin density of the run without spin–orbit coupling. It leaves out each atom's field on itself, taking an atom to be all the points that lie nearest to it. With touching spheres as the atoms, it would be +0.0000 meV per magnetic atom, in place of +0.0001.", "In its projected form, r²SCAN sees the spin density only along the direction that is being tested, so a tilt of the spins away from that direction has no exchange field.", "The finest k-mesh has 3,240 points. The directions' energies are summed on it by tetrahedra, which have no smearing but converge more slowly with the k-mesh. The density, the spin and orbital moments and the elements' shares have a Gaussian smearing of 0.1 eV. The PAW data and the cutoff, of 561 eV, are the defaults of the DFT code."]}, "run_times": {"this_property": ["r²SCAN single point (9 atoms, 405 k-points, spin-polarised): 21 s on 4 vCPUs (Intel Xeon).", "NumPy and SciPy, dipolar sum over the spin density: 5 s on 4 vCPUs (Intel Xeon).", "r²SCAN single point with force-theorem magnetic anisotropy, continued from the converged state (9 atoms, 405 k-points, 3,240-point k-mesh for the non-self-consistent bands, spin-polarised): 4.1 min on 4 vCPUs (Intel Xeon).", "Together these used 18 vCPU-minutes."]}}